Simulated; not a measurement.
{"formula": "KZn2(BO3)Cl2", "space_group": "R32", "property": "band gap under pressure", "method": {"name": "r²SCAN, from cells of slightly less and more volume with the shape and atoms relaxed, at 0 K", "program": "dft", "known_error": "In our tests of r²SCAN on nine mostly stiff crystals without moments, the gap's dE/d ln V was on average 1.0 eV from the measured one and its dE/dP 7 meV per GPa, though a soft crystal's error per GPa can be many times that."}, "notes": ["The remaining notes are on the crystal's structure and ground state.", "The gap in r²SCAN is typically 20 to 30% too narrow, by our tests."], "caution": "Some of these results are doubtful; see the notes after them.", "structure": {"cell": {"a": 4.948, "c": 26.383}, "sites": [["K", "3a", 0, 0, 0], ["Zn", "6c", 0, 0, 0.1944], ["B", "3b", 0, 0, 0.5], ["O", "9e", 0.2774, 0, 0.5], ["Cl", "6c", 0, 0, 0.2798]], "relaxed_in": "r²SCAN", "starting_structure": "a calculated one from the Materials Project"}, "values": {"gap_slope_with_pressure_meV_per_GPa": 51.5, "gap_slope_with_log_volume_eV": -1.39, "least_direct_gap_slope_with_log_volume_eV": -0.98, "hydrostatic_bulk_modulus_GPa": 27.0}, "ground_state": {"method": "r²SCAN", "program": "dft", "energy_above_hull_meV_per_atom": 0, "band_gap_eV": 4.35, "magnetic_order": "none"}, "notes_on_the_results": {"notes": ["With 2% less and more volume (steps of 0.02 in ln V), and the shape and atoms relaxed, the pressure changes by +0.56 and −0.52 GPa, which is a bulk modulus of 27.0 GPa. Each 1% of volume changes a by 0.08% and c by 0.84%.", "The r²SCAN gap changes by +27 meV when squeezed and by −29 meV when stretched, so dE/d ln V is −1.39 eV and dE/dP is 51.5 meV per GPa.", "The least direct gap changes by +18 meV when squeezed and by −21 meV when stretched, so its dE/d ln V is −0.98 eV and its dE/dP is 36.5 meV per GPa.", "A slope of under 1 eV in the volume is within the method's error, so even its sign is unsure."]}, "run_times": {"this_property": ["r²SCAN relaxation in a fixed cell, 5 runs (9 atoms, 242 k-points): from 6 s (1 step) to 16 s (5 steps) on 16 vCPUs (AMD EPYC), summing to 46 s.", "r²SCAN single point with band energies, 3 runs (9 atoms, 50 k-points, bands at 28 k-points): 9 to 10 s each on 4 vCPUs (AMD EPYC), summing to 28 s.", "Together these used 14 vCPU-minutes."]}}